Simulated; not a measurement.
{"material": "amorphous SiO₂/largely crystalline HfO₂ with an oxide layer of 75% Lu and 25% Zr", "family": "dipole layers between amorphous silica and largely crystalline hafnia", "design": {"dopant": "Lu", "codopant": "Zr", "share": 25}, "added_cations_1e14_per_cm2": {"Lu": 5.44, "Zr": 1.81}, "method": "Learned potentials made this structure. NEP89 quenched the two films, and PET-MAD relaxed them, and then, with every mass set to 25 u, melted the middle of the stack at 5000 K, held it at 3200 K for 4.5 ps, cooled it to 1400 K in 9 ps and then to 100 K, and relaxed it. r²SCAN at 500 eV (PAW, Γ point, dipole correction) then relaxed it for up to 12 steps, towards 0.12 eV/Å. Atoms tagged 0 stayed where the potentials put them, and those tagged 2 moved as one body. The undoped stacks' and crystalline oxides' values were calculated beforehand in the DFT code, with the same PAW files. A threshold shift is the vacuum step of a blank, which is the same stack with a layer of HfO₂, less this stack's.", "check_against_measurements": "This method missed its check: for six elements, differences between mean shifts were 0.32 V off, where 0.25 was allowed and predicting no change gives 0.44. That supports a large change's direction, and not its size. The other quantities are unchecked. No measured shift was compared for Lu. No measured shift was compared for Zr.", "limits": "There is no silicon channel, gate metal or fixed charge, and the layer was put at the interface by hand. The potentials have no explicit long-range electrostatics. PET-MAD's energies favour large dipoles more than r²SCAN's do, so it probably exaggerates differences between layers. The slab's free faces can set its gap. The melt's height is fixed by an assumed volume for each oxide, which the added thickness mostly repeats.", "note": "This is one small glass. Its step scatters from glass to glass by 0.6 to 1.2 V, depending on the layer, so only the mean of many is a prediction. A state's shares are as the DFT code divides it among the atoms, and another division would give other shares.", "zero_of_the_shifts": "The blank only adds HfO₂ to HfO₂, which should shift nothing, yet its vacuum step lies 0.26 ± 0.05 V from that of the stack with no layer, for an unknown cause. So the zero of these shifts is unsure by about that much, and those from the blank were mostly more negative than the measured ones. This layer's mean shift is negative from the blank and positive from the stack with no layer, so the calculation doesn't show which way it moves a threshold.", "threshold_shift_of_all_cells_V": {"mean": -0.255, "standard_error": 0.071, "cells": 127, "mean_from_the_stack_with_no_layer": 0.009}, "r2SCAN": {"vacuum_step_hafnia_less_silica_eV": -0.742, "slab_gap_eV": 4.03, "highest_filled_state_shares": {"O": 0.95, "Si": 0.0, "Hf": 0.04, "Lu": 0.01, "Zr": 0.0}, "lowest_empty_state_shares": {"O": 0.56, "Si": 0.03, "Hf": 0.16, "Lu": 0.16, "Zr": 0.09}, "threshold_shift_V": -1.202, "largest_force_left_eV_per_angstrom": 0.125, "dopants": {"Lu": {"effective_coordination_number": 4.9, "oxygen_bond_angstrom": 2.185, "share_of_its_oxygens_on_Si": 0.46, "share_of_its_oxygens_on_Hf": 0.62}, "Zr": {"effective_coordination_number": 5.2, "oxygen_bond_angstrom": 2.067, "share_of_its_oxygens_on_Si": 0.18, "share_of_its_oxygens_on_Hf": 0.82}}, "Si_O_Si_bridges": 40, "oxygens_on_one_Si": 16, "O_O_bonds": 0}, "structure_from_the_learned_potentials": {"cell_angstrom": [10.5, 10.5, 29.0], "elements": "O O O O O Si Si O Si Si Si Si O O O O O O Si O O O Si O Si Si O Si Si O O O O O O Si O O O O Si O O O O Si Si Si O O O Si Si Si O O O O O O O Si O O O Si O O Si Si O O Hf Hf O Hf Hf O Hf O O O O O Hf O O O O Hf O O Hf Hf Hf Hf Hf O Hf O O Hf Hf O O O O O O O O Hf O O Hf O Hf O O O O O Hf O O Hf O O O O O Hf O O O O Hf O Hf O O O Hf O O O Lu O O Lu O Lu O Zr O Zr Lu O Lu O O O O O Lu", "tags": "111000101010110100111100010011000101110011101011010100111101110001110000212121122211121111122121111122212111222222222221211111122122211121121222111111111111111111111", "positions_angstrom": [[7.917, 1.228, 13.83], [1.1, 8.113, 9.326], [1.1, 2.806, 11.909], [3.056, 2.138, 5.22], [9.836, 2.84, 7.513], [6.588, 8.017, 8.47], [0.093, 8.082, 10.585], [6.633, 6.939, 7.266], [2.696, 8.228, 9.194], [5.746, 5.693, 6.778], [5.147, 3.596, 11.384], [9.728, 3.36, 5.959], [9.59, 9.297, 10.3], [2.513, 1.626, 19.291], [7.892, 8.933, 8.315], [3.266, 7.834, 13.353], [4.562, 0.267, 6.388], [6.863, 2.815, 7.453], [7.494, 10.124, 13.6], [0.944, 8.237, 11.97], [5.837, 2.564, 12.45], [6.44, 8.185, 10.155], [1.737, 2.535, 6.054], [1.404, 1.349, 7.13], [3.181, 6.99, 6.633], [0.275, 5.301, 10.007], [0.522, 5.616, 8.462], [4.098, 9.515, 7.254], [9.161, 2.202, 13.356], [4.879, 10.496, 10.529], [2.936, 9.624, 8.406], [5.341, 8.984, 8.143], [10.031, 4.957, 6.084], [9.879, 3.978, 10.287], [1.696, 6.51, 6.232], [10.406, 2.555, 10.861], [3.281, 8.14, 10.702], [4.178, 0.581, 14.467], [3.284, 7.019, 8.268], [5.412, 4.876, 8.139], [2.553, 8.573, 12.083], [0.466, 1.659, 9.647], [5.194, 5.068, 11.994], [1.871, 3.975, 6.822], [3.539, 3.093, 11.532], [6.883, 3.196, 5.858], [2.181, 3.992, 11.871], [0.442, 0.996, 15.479], [3.531, 8.483, 6.132], [2.195, 4.804, 13.252], [0.426, 2.668, 5.098], [5.668, 8.506, 19.212], [5.512, 3.273, 8.253], [0.095, 1.511, 8.086], [8.809, 9.249, 13.394], [9.983, 6.574, 10.643], [1.752, 5.018, 10.668], [6.439, 9.96, 12.356], [6.562, 4.777, 5.729], [7.49, 0.209, 10.027], [6.153, 1.982, 15.992], [8.675, 10.017, 9.155], [9.449, 0.382, 7.988], [4.343, 6.039, 6.053], [8.344, 2.953, 5.251], [6.289, 9.78, 10.682], [5.546, 3.103, 9.875], [3.738, 5.927, 18.1], [0.892, 5.282, 6.924], [4.426, 1.811, 6.011], [4.299, 2.592, 7.434], [5.72, 2.302, 5.163], [7.382, 1.732, 23.472], [0.593, 1.267, 20.025], [2.129, 0.588, 23.891], [10.269, 6.334, 19.225], [3.881, 1.738, 23.471], [3.416, 6.159, 15.674], [9.379, 9.782, 18.238], [2.126, 5.842, 23.899], [0.378, 2.992, 21.893], [9.129, 8.281, 23.84], [4.008, 3.246, 17.594], [10.342, 2.634, 18.911], [3.861, 3.058, 19.679], [5.633, 0.588, 23.894], [2.542, 4.599, 20.253], [4.341, 3.646, 14.918], [0.935, 7.112, 15.134], [4.688, 4.899, 16.634], [7.651, 0.653, 18.105], [0.376, 5.517, 22.084], [3.876, 6.992, 23.469], [9.857, 8.35, 14.849], [9.129, 9.649, 22.362], [3.624, 6.454, 20.005], [7.178, 5.202, 19.567], [9.709, 8.193, 19.293], [7.724, 6.081, 16.401], [9.176, 0.314, 20.147], [9.126, 5.84, 23.902], [0.378, 1.734, 23.472], [5.63, 9.653, 22.366], [1.947, 1.421, 15.946], [5.628, 5.844, 23.898], [5.327, 4.545, 20.259], [6.362, 5.112, 17.661], [4.016, 8.519, 19.116], [7.381, 0.266, 22.074], [5.628, 3.03, 23.846], [9.13, 3.026, 23.854], [2.128, 9.655, 22.363], [2.125, 8.283, 23.835], [0.378, 8.243, 21.882], [7.379, 6.989, 23.471], [0.378, 0.27, 22.076], [9.128, 4.399, 22.379], [7.388, 2.989, 21.893], [5.625, 8.284, 23.841], [4.351, 0.327, 17.271], [3.879, 8.244, 21.883], [9.694, 0.998, 16.494], [3.937, 1.94, 15.962], [0.712, 10.476, 18.323], [9.01, 8.66, 16.564], [7.152, 1.325, 20.074], [1.767, 7.008, 19.233], [7.383, 8.238, 21.884], [3.878, 5.516, 22.086], [0.408, 5.737, 17.298], [3.882, 0.27, 22.078], [5.629, 4.404, 22.376], [2.13, 3.029, 23.846], [5.296, 1.725, 19.945], [7.517, 3.149, 19.197], [9.116, 5.049, 20.31], [0.377, 6.991, 23.468], [5.818, 6.982, 19.814], [2.752, 10.085, 18.565], [9.127, 0.583, 23.892], [1.991, 9.916, 20.36], [7.38, 5.516, 22.085], [2.126, 4.402, 22.375], [3.88, 2.992, 21.889], [6.712, 9.707, 14.952], [0.006, 2.018, 14.269], [4.329, 0.904, 12.295], [8.696, 3.712, 13.646], [2.635, 10.116, 12.535], [6.59, 3.356, 14.336], [0.671, 9.995, 14.851], [8.808, 2.676, 17.582], [8.709, 4.368, 16.232], [2.097, 6.875, 17.073], [9.315, 1.819, 11.781], [6.286, 10.498, 16.711], [10.384, 5.131, 15.003], [8.884, 6.544, 14.762], [4.02, 5.814, 13.655], [6.319, 8.681, 17.731], [6.117, 9.746, 20.158], [2.424, 8.855, 16.862], [6.132, 5.476, 15.137], [8.392, 6.296, 18.271], [2.766, 9.512, 14.794]]}, "structure_after_r2SCAN": {"cell_angstrom": [10.5, 10.5, 29.0], "elements": "O O O O O Si Si O Si Si Si Si O O O O O O Si O O O Si O Si Si O Si Si O O O O O O Si O O O O Si O O O O Si Si Si O O O Si Si Si O O O O O O O Si O O O Si O O Si Si O O Hf Hf O Hf Hf O Hf O O O O O Hf O O O O Hf O O Hf Hf Hf Hf Hf O Hf O O Hf Hf O O O O O O O O Hf O O Hf O Hf O O O O O Hf O O Hf O O O O O Hf O O O O Hf O Hf O O O Hf O O O Lu O O Lu O Lu O Zr O Zr Lu O Lu O O O O O Lu", "tags": "111000101010110100111100010011000101110011101011010100111101110001110000212121122211121111122121111122212111222222222221211111122122211121121222111111111111111111111", "positions_angstrom": [[7.964, 0.993, 13.697], [1.076, 8.111, 9.302], [1.128, 2.858, 11.913], [3.056, 2.138, 5.22], [9.836, 2.84, 7.513], [6.588, 8.017, 8.47], [0.076, 8.056, 10.572], [6.633, 6.939, 7.266], [2.667, 8.22, 9.17], [5.746, 5.693, 6.778], [5.194, 3.478, 11.378], [9.728, 3.36, 5.959], [9.62, 9.32, 10.32], [3.063, 1.585, 19.4], [7.892, 8.933, 8.315], [3.456, 7.553, 13.185], [4.562, 0.267, 6.388], [6.863, 2.815, 7.453], [7.703, 9.856, 13.675], [0.985, 8.028, 11.936], [5.705, 2.293, 12.362], [6.446, 8.051, 10.124], [1.737, 2.535, 6.054], [1.404, 1.349, 7.13], [3.181, 6.99, 6.633], [0.207, 5.321, 10.005], [0.522, 5.616, 8.462], [4.098, 9.515, 7.254], [9.227, 1.959, 13.274], [4.964, 10.293, 10.94], [2.936, 9.624, 8.406], [5.341, 8.984, 8.143], [10.031, 4.957, 6.084], [9.879, 3.957, 10.282], [1.696, 6.51, 6.232], [10.451, 2.544, 10.845], [3.295, 8.078, 10.635], [4.157, 0.567, 14.447], [3.284, 7.019, 8.268], [5.412, 4.876, 8.139], [2.6, 8.354, 12.06], [0.568, 1.708, 9.611], [5.514, 4.863, 12.099], [1.871, 3.975, 6.822], [3.521, 3.258, 11.487], [6.883, 3.196, 5.858], [2.157, 4.09, 11.914], [0.765, 1.043, 15.44], [3.531, 8.483, 6.132], [2.298, 4.792, 13.365], [0.426, 2.668, 5.098], [6.201, 8.521, 19.285], [5.512, 3.273, 8.253], [0.095, 1.511, 8.086], [9.149, 9.163, 13.637], [9.858, 6.594, 10.543], [1.651, 5.156, 10.793], [6.861, 9.364, 12.397], [6.562, 4.777, 5.729], [7.443, 0.113, 10.081], [6.346, 1.936, 15.89], [8.661, 10.011, 9.181], [9.449, 0.382, 7.988], [4.343, 6.039, 6.053], [8.344, 2.953, 5.251], [6.387, 9.578, 10.855], [5.539, 3.042, 9.85], [4.428, 5.895, 18.177], [0.892, 5.282, 6.924], [4.426, 1.811, 6.011], [4.299, 2.592, 7.434], [5.72, 2.302, 5.163], [7.938, 1.699, 23.549], [1.149, 1.208, 20.131], [2.685, 0.556, 23.968], [10.832, 6.331, 19.217], [4.437, 1.706, 23.548], [4.089, 6.251, 15.731], [9.878, 9.825, 18.269], [2.682, 5.809, 23.976], [0.934, 2.959, 21.97], [9.685, 8.249, 23.917], [4.43, 3.234, 17.623], [10.944, 2.606, 19.027], [4.387, 3.038, 19.712], [6.19, 0.555, 23.971], [3.12, 4.573, 20.322], [4.527, 3.667, 14.936], [1.633, 7.319, 15.261], [5.252, 4.807, 16.669], [8.122, 0.713, 18.156], [0.932, 5.484, 22.161], [4.432, 6.959, 23.546], [10.347, 8.378, 14.984], [9.685, 9.617, 22.439], [4.278, 6.384, 20.111], [7.754, 5.182, 19.555], [10.215, 8.148, 19.234], [8.38, 5.625, 16.249], [9.71, 0.275, 20.206], [9.682, 5.807, 23.979], [0.934, 1.702, 23.549], [6.186, 9.62, 22.443], [2.076, 1.921, 15.847], [6.184, 5.811, 23.975], [5.871, 4.576, 20.304], [6.977, 4.885, 17.643], [4.549, 8.472, 19.22], [7.937, 0.234, 22.151], [6.184, 2.997, 23.923], [9.686, 2.994, 23.931], [2.684, 9.623, 22.44], [2.682, 8.25, 23.912], [0.934, 8.21, 21.959], [7.935, 6.956, 23.548], [0.934, 0.237, 22.153], [9.684, 4.366, 22.456], [7.944, 2.957, 21.97], [6.181, 8.252, 23.918], [4.714, 0.409, 17.31], [4.436, 8.211, 21.96], [10.111, 0.97, 16.565], [4.121, 1.927, 15.982], [1.25, 10.452, 18.374], [9.473, 8.754, 16.615], [7.704, 1.323, 20.15], [2.375, 6.956, 19.326], [7.94, 8.206, 21.961], [4.434, 5.483, 22.163], [1.177, 5.717, 17.324], [4.438, 0.237, 22.155], [6.185, 4.371, 22.453], [2.687, 2.997, 23.923], [5.862, 1.752, 19.98], [8.132, 3.152, 19.323], [9.661, 5.156, 20.369], [0.933, 6.958, 23.545], [6.444, 6.982, 19.81], [3.279, 10.054, 18.669], [9.684, 0.55, 23.969], [2.502, 9.896, 20.451], [7.937, 5.483, 22.162], [2.682, 4.37, 22.452], [4.437, 2.959, 21.966], [6.864, 9.59, 15.035], [0.086, 1.656, 14.092], [3.97, 0.932, 12.318], [8.682, 3.429, 13.524], [2.611, 9.851, 12.632], [6.683, 3.112, 14.119], [1.2, 10.004, 15.069], [9.435, 2.668, 17.693], [9.621, 4.136, 16.14], [2.827, 6.916, 17.273], [9.42, 1.658, 11.674], [6.67, 10.567, 16.774], [11.342, 5.248, 15.216], [9.639, 6.458, 14.888], [4.314, 5.643, 13.709], [6.769, 8.807, 17.808], [6.628, 9.734, 20.269], [3.034, 8.87, 16.965], [6.695, 5.15, 15.119], [9.05, 6.068, 18.111], [3.137, 9.136, 14.809]]}, "run_times": ["melt and quench of 2 cells with the learned potential PET-MAD, 64 runs (165 atoms): 2,137 to 4,841 s each on 4 vCPUs (AMD EPYC, Intel Xeon).", "r²SCAN relaxation, 127 runs (165 atoms): 140 to 736 s each on 16 vCPUs (AMD EPYC, Intel Xeon).", "HSE06 single point, 4 runs (165 atoms): 404 to 910 s each on 16 vCPUs (AMD EPYC, Intel Xeon)."]}